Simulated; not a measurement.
{"series": "Core levels after a step on hydroxylated wurtzite ZnO(0001), with 5.6 bridging OH per nm²: a precursor of Si binds at O–H and loses NMe₂ as HNMe₂", "what_changes": "the rest of the precursor", "about": "These values are gathered from the members' own records, and the series may have further members that aren't given here. A pair of members is compared in the methods that have both. The methods disagree on it if two put it in opposite orders, each by more than any stated margin, and it's otherwise too close to tell if one is within that margin. Signs are counted likewise. A percentage is null where the mean size is within the margin. Agreement between methods doesn't show that they're right.", "quantities": [{"quantity": "Si 2p3/2 binding energy from the clean face's vacuum level, in eV", "methods_and_checks": ["Plane-wave PAW DFT in VASP 6.6.1, as the difference of total energies with and without a core hole, corrected on a surface for the hole's periodic images. Each functional takes the same structure, which r²SCAN+rVV10 in our DFT code relaxed, mostly from a learned potential's proposal. Each element's binding energies are tied to one measured line, so the functionals' agreement on their size shows little, and it's their changes between members that test them. The runs have a frozen core, and on our test molecules r²SCAN's 2p shifts of Al, Si, P and S were on average 6 to 7% larger than all-electron PySCF's, by up to 0.6 eV, and some metals' were off by as large a share or more. A small shift whose initial- and final-state parts nearly cancel can be off by a larger one. A member with unlike atoms of an element gives the sort that its note names. Unless the quantity names an element, that atom can be of another element from one member to the next, as the one that binds comes first. Outside metals each face has its own zero, its vacuum level, so a change of binding energy between faces includes that of their potentials, and spectra wouldn't show it as it stands. Members can differ in their site and coverage, and their own records have the known errors."], "members": [{"member": "SiH(NMe₂)₃", "note": "2p3/2 of Si in C4H13N2Si, bonded to H and 2 N, and to O of the surface; its own record has a doubt; its sort is unchecked against measurements", "r²SCAN": 104.64, "HSE06": 104.69, "PBEsol": 104.5}, {"member": "SiMe₃(NMe₂)", "note": "2p3/2 of Si in C3H9Si, bonded to 3 C, and to O of the surface; its own record has a doubt; its sort is unchecked against measurements", "r²SCAN": 104.18, "HSE06": 104.23, "PBEsol": 104.1}], "agreement": {"margin": 0.1, "all methods": {"on_each_member's_sign": {"agree": 2, "disagree": 0}, "on_each_pair's_order": {"agree": 1, "disagree": 0}}, "HSE06 against r²SCAN": {"on_each_member's_sign": {"agree": 2, "disagree": 0}, "on_each_pair's_order": {"agree": 1, "disagree": 0}, "mean_difference": 0.05, "mean_absolute_difference_as_percent_of_the_mean_size": 0.0, "mean_absolute_difference_in_changes_between_members_as_percent_of_their_mean_size": 0.0}, "PBEsol against r²SCAN": {"on_each_member's_sign": {"agree": 2, "disagree": 0}, "on_each_pair's_order": {"agree": 1, "disagree": 0}, "mean_difference": -0.11, "mean_absolute_difference_as_percent_of_the_mean_size": 0.1, "mean_absolute_difference_in_changes_between_members_as_percent_of_their_mean_size": 13.0}}}, {"quantity": "C 1s binding energy from the clean face's vacuum level, in eV", "methods_and_checks": ["Plane-wave PAW DFT in VASP 6.6.1, as the difference of total energies with and without a core hole, corrected on a surface for the hole's periodic images. Each functional takes the same structure, which r²SCAN+rVV10 in our DFT code relaxed, mostly from a learned potential's proposal. Each element's binding energies are tied to one measured line, so the functionals' agreement on their size shows little, and it's their changes between members that test them. The runs have a frozen core, and on our test molecules r²SCAN's 2p shifts of Al, Si, P and S were on average 6 to 7% larger than all-electron PySCF's, by up to 0.6 eV, and some metals' were off by as large a share or more. A small shift whose initial- and final-state parts nearly cancel can be off by a larger one. A member with unlike atoms of an element gives the sort that its note names. Unless the quantity names an element, that atom can be of another element from one member to the next, as the one that binds comes first. Outside metals each face has its own zero, its vacuum level, so a change of binding energy between faces includes that of their potentials, and spectra wouldn't show it as it stands. Members can differ in their site and coverage, and their own records have the known errors."], "members": [{"member": "SiH(NMe₂)₃", "note": "1s of C in C4H13N2Si, bonded to 3 H and N; its own record has a doubt; its sort is unchecked against measurements", "r²SCAN": 289.5, "HSE06": 289.59, "PBEsol": 289.36}, {"member": "SiMe₃(NMe₂)", "note": "1s of C in C3H9Si, bonded to 3 H and Si; its own record has a doubt; its sort is unchecked against measurements", "r²SCAN": 287.83, "HSE06": 287.93, "PBEsol": 287.78}], "agreement": {"margin": 0.1, "all methods": {"on_each_member's_sign": {"agree": 2, "disagree": 0}, "on_each_pair's_order": {"agree": 1, "disagree": 0}}, "HSE06 against r²SCAN": {"on_each_member's_sign": {"agree": 2, "disagree": 0}, "on_each_pair's_order": {"agree": 1, "disagree": 0}, "mean_difference": 0.095, "mean_absolute_difference_as_percent_of_the_mean_size": 0.0, "mean_absolute_difference_in_changes_between_members_as_percent_of_their_mean_size": 0.6}, "PBEsol against r²SCAN": {"on_each_member's_sign": {"agree": 2, "disagree": 0}, "on_each_pair's_order": {"agree": 1, "disagree": 0}, "mean_difference": -0.095, "mean_absolute_difference_as_percent_of_the_mean_size": 0.0, "mean_absolute_difference_in_changes_between_members_as_percent_of_their_mean_size": 5.4}}}, {"quantity": "shift from the substrate's own line, of a surface atom that the species has changed, in eV", "methods_and_checks": ["Plane-wave PAW DFT in VASP 6.6.1, as the difference of total energies with and without a core hole, corrected on a surface for the hole's periodic images. Each functional takes the same structure, which r²SCAN+rVV10 in our DFT code relaxed, mostly from a learned potential's proposal. Each element's binding energies are tied to one measured line, so the functionals' agreement on their size shows little, and it's their changes between members that test them. The runs have a frozen core, and on our test molecules r²SCAN's 2p shifts of Al, Si, P and S were on average 6 to 7% larger than all-electron PySCF's, by up to 0.6 eV, and some metals' were off by as large a share or more. A small shift whose initial- and final-state parts nearly cancel can be off by a larger one. A member with unlike atoms of an element gives the sort that its note names. Unless the quantity names an element, that atom can be of another element from one member to the next, as the one that binds comes first. Outside metals each face has its own zero, its vacuum level, so a change of binding energy between faces includes that of their potentials, and spectra wouldn't show it as it stands. Members can differ in their site and coverage, and their own records have the known errors."], "members": [{"member": "SiH(NMe₂)₃", "note": "1s of surface O bonded to Zn, and to Si of the species; its own record has a doubt; its sort is unchecked against measurements. Its polar slab has a field that, by a PBEsol test of one ending, lowers the top's lines against the substrate's own by roughly 0.2 eV, which can be most of a shift.", "r²SCAN": 0.48, "HSE06": 0.56, "PBEsol": 0.32}, {"member": "SiMe₃(NMe₂)", "note": "1s of surface O bonded to Zn, and to Si of the species; its own record has a doubt; its sort is unchecked against measurements. Its polar slab has a field that, by a PBEsol test of one ending, lowers the top's lines against the substrate's own by roughly 0.2 eV, which can be most of a shift.", "r²SCAN": 0.43, "HSE06": 0.53, "PBEsol": 0.28}], "agreement": {"margin": 0.1, "all methods": {"on_each_member's_sign": {"agree": 2, "disagree": 0}, "on_each_pair's_order": {"agree": 0, "disagree": 0, "too_close_to_tell": 1}}, "HSE06 against r²SCAN": {"on_each_member's_sign": {"agree": 2, "disagree": 0}, "on_each_pair's_order": {"agree": 0, "disagree": 0, "too_close_to_tell": 1}, "mean_difference": 0.09, "mean_absolute_difference_as_percent_of_the_mean_size": 19.8, "mean_absolute_difference_in_changes_between_members_as_percent_of_their_mean_size": null}, "PBEsol against r²SCAN": {"on_each_member's_sign": {"agree": 2, "disagree": 0}, "on_each_pair's_order": {"agree": 0, "disagree": 0, "too_close_to_tell": 1}, "mean_difference": -0.155, "mean_absolute_difference_as_percent_of_the_mean_size": 34.1, "mean_absolute_difference_in_changes_between_members_as_percent_of_their_mean_size": null}}}]}